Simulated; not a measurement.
{"formula": "CaSb2O6", "space_group": "P-31m", "property": "point defect", "of": {"defect": "N on O's site"}, "method": {"name": "r²SCAN supercell at one k-point, searched from several starting structures in PBEsol, corrected for its size, and set against HSE06's band edges", "program": "VASP 6.6.1, with our DFT code for the band edges and the permittivity, and pydefect 0.10.1 for the correction", "known_error": "Twenty-four acceptors' levels were 0.26 eV from measured ones on average, and mostly too deep; formation energies were 0.5 eV off for Schottky and Frenkel pairs, nearly all in halides, and a like calculation of neutral oxygen vacancies was 0.8 eV off."}, "notes": ["Charges from +1 to −1 were calculated, in a supercell of 72 atoms whose images lie 10.1 Å apart. There, at one mean-value k-point, away from Γ, VASP relaxed nine defect structures with PBEsol, and then, with r²SCAN, the best at each charge that the defect held. A relaxation stops, often at its first step in the second functional, once it is predicted to gain under 4 meV more in the first or 8 meV in the second, and that gain is counted. One that runs out of steps may have up to 50 meV left. The size correction (after Kumagai and Oba) uses a static permittivity of 7.1 to 9.8 by axis.", "N₂ and O₂ are taken as no richer than at 1000 K and 1 bar, and all else is at 0 K.", "The remaining notes are on the crystal's structure and ground state.", "The gap in r²SCAN is typically 20 to 30% too narrow, by our tests."], "caution": "Some of these results are doubtful; see the notes after them.", "structure": {"cell": {"a": 5.257, "c": 5.032}, "sites": [["Ca", "1a", 0, 0, 0], ["Sb", "2d", "1/3", "2/3", 0.5], ["O", "6k", 0.3682, 0, 0.2832]], "relaxed_in": "r²SCAN", "starting_structure": "a measured one from the Crystallography Open Database"}, "values": {"host_band_gap_eV": 4.78, "stable_charges": [0, -1], "further_charges_may_be_stable": true, "transition_levels": [{"charges": "0/-1", "above_valence_band_eV": 3.1, "below_conduction_band_eV": 1.68}], "formation_energy_with_fermi_level_at_valence_band_top_eV": {"0": 3.52, "-1": 6.61}, "formation_energy_with_fermi_level_in_mid_gap_eV": 3.52, "growth_for_these_energies": {"favours_the_defect": "most", "chemical_potentials_from_elements_at_0_K_eV": {"N": -1.03, "O": -2.14}, "in_equilibrium_with": ["N₂ gas at 1000 K and 1 bar", "solid Ca₂Sb₂O₇ from the Materials Project", "solid Sb₂O₃ from the Materials Project"]}, "unpaired_electrons": {"0": 1, "-1": 0}, "capture_of_a_carrier": {"charge_before": -1, "captures": "hole", "zero_phonon_line_eV": 3.1, "relaxation_energy_eV": 1.12, "mean_phonon_energy_meV": 59, "huang_rhys_factor": 19.1, "classical_barrier_to_nonradiative_capture_eV": 0.87, "emission_peak_if_radiative_eV": 1.97, "emission_width_at_300_K_eV": 0.67}}, "ground_state": {"method": "r²SCAN", "program": "our DFT code", "energy_above_hull_meV_per_atom": 0, "magnetic_order": "none"}, "notes_on_the_results": {"notes": ["Aligned by the mean electrostatic potential, HSE06's valence-band top lies 0.86 eV below r²SCAN's, and its conduction-band bottom 0.32 eV above r²SCAN's, whose gap is 3.59 eV with the supercell's settings. These values leave out spin–orbit coupling, which hardly changes the ground state's gap. Unless it is said below, a deep level stays put while those edges move, so its depth changes by that edge's shift.", "At a charge of −1, it has 2 Sb at 1.97 Å and 1 Ca at 2.33 Å, where O had 2 Sb at 1.99 Å and 1 Ca at 2.40 Å. At a charge of 0, with one unpaired electron and 81% of the atoms' spin on one N, it has 2 Sb at 2.06 Å and 1 Ca at 2.44 Å, where O had 2 Sb at 1.99 Å and 1 Ca at 2.40 Å. At a charge of +1, it has 2 Sb at 2.10 Å and 1 Ca at 2.49 Å, where O had 2 Sb at 1.99 Å and 1 Ca at 2.40 Å.", "At a charge of −1 the defect can capture a hole from the valence-band top, which frees 3.10 eV. The atoms then move, by 2.3 amu^½ Å in mass-weighted distance, and give 1.12 eV to phonons, so the emission peaks at 1.97 eV. Of that relaxation, 0.37 eV is the correction for the cell's size, mostly for the ions' polarisation beyond it. The motion and its forces are only those within the cell. By the forces that set off that motion, the phonons' mean energy is 59 meV, and so the Huang–Rhys factor is 19. That makes the band 0.61 eV wide at half its height in the cold, and 0.67 eV at 300 K. The two states' parabolas cross 0.87 eV up, which is the classical barrier to capture without light. Any error in HSE06's gap passes into these energies. Stiff modes rule the phonons' mean energy, so the Huang–Rhys factor is a lower bound. The hole is taken from its band's edge, though by this method it first traps itself in this crystal, by 0.76 eV, which would lower the zero-phonon line by as much. In our tests in GaN, this method's emission peaks were 0.15 to 0.9 eV too low.", "At a charge of +1, but for the move of the valence-band top to HSE06's, holes are bound hardly more deeply than in the perfect crystal, if at all, and may lie on the host. So that charge isn't counted. Whether a charge more positive than 0 is stable isn't known, since that turns on an energy that this method can't give.", "These numbers aren't settled, and are only for information. With the Fermi level at the valence-band top, the formation energy came out at 3.21 eV at a charge of +1. Counted from the valence-band top, the runs put the level (+1/0) at 0.30 eV.", "Only the nearest neighbours are listed, so longer bonds may be left out. HSE06 often makes so wide a gap too narrow, by a few tenths of an eV or, in the widest, by over 2 eV, so levels may lie further from one edge or both than is given, and one just inside the true gap may be missed. The edges' error also passes into the formation energies of charged states, and of those with a shallow or localised carrier."]}, "run_times": {"this_property": ["Our DFT code, r²SCAN single point (9 atoms, 96 k-points): 4 s on 4 vCPUs (AMD EPYC).", "Our DFT code, HSE06 single point with band energies (9 atoms, 4×4×4 k-mesh, bands at 2 k-points): 21 s on 16 vCPUs (AMD EPYC).", "Our DFT code, r²SCAN single point with band energies (9 atoms, 150 k-points, bands at 4 k-points): 7 s on 4 vCPUs (AMD EPYC).", "Our DFT code, r²SCAN DFPT Γ-point phonons, permittivity and Born charges with their ground state (9 atoms, 96 k-points, further k-points of its own for the field's response): 13 s on 16 vCPUs (AMD EPYC).", "pydefect, finite-size charge corrections, 9 runs: 2 to 3 s each on 4 vCPUs (AMD EPYC), summing to 19 s.", "Its runs, timed or not, include those on the perfect crystal, and any on an element, but not those behind its hull of competing phases."]}}